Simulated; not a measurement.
{"formula": "BaSrReN3", "space_group": "P6_3/mmc", "property": "band gap", "method": {"name": "HSE06, without phonons or spin–orbit coupling, but for the values that name the coupling", "program": "dft", "known_error": "In our tests on 150 semiconductors to which it gave 1 to 4 eV, HSE06 missed the measured gap by 0.3 eV on average, and was up to about 1 eV too narrow in ionic ones."}, "notes": ["The change that spin–orbit coupling makes to the gap is from HSE06 made self-consistent with it.", "In our tests on 16 gaps under 4 eV, HSE06 with the coupling was 0.2 eV narrower than measured on average, and it can be 1 eV narrower in an ionic crystal."], "structure": {"cell": {"a": 6.351, "c": 7.147}, "sites": [["Ba", "2c", "1/3", "2/3", 0.25], ["Sr", "2a", 0, 0, 0], ["Re", "2d", "1/3", "2/3", 0.75], ["N", "6h", 0.8289, 0.6578, 0.25]], "relaxed_in": "r²SCAN", "starting_structure": "a calculated one from the Alexandria database"}, "values": {"band_gap_eV": 3.57, "gap_type": "indirect", "valence_top_at": "H", "conduction_bottom_at": "Γ", "least_direct_gap_eV": 3.69, "least_direct_gap_at": "Γ", "band_gap_with_spin_orbit_eV": 3.51, "least_direct_gap_with_spin_orbit_eV": 3.62}, "ground_state": {"method": "r²SCAN", "program": "dft", "energy_above_hull_meV_per_atom": 0, "band_gap_eV": 2.79, "band_gap_with_spin_orbit_eV": 2.73, "magnetic_order": "none"}, "run_times": {"this_property": ["HSE06 single point with band energies, 2 runs (12 atoms): 8 s (3×3×3 k-mesh, bands at 1 k-point) and 21 s (4×4×4 k-mesh, bands at 3 k-points) on 16 vCPUs (AMD EPYC).", "HSE06+SOC single point with band energies (12 atoms, 3×3×3 k-mesh, bands at 1 k-point): 47 s on 16 vCPUs (AMD EPYC).", "Together these used 20 vCPU-minutes."]}}